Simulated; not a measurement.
{"formula": "Mn12O17F7", "space_group": "P1", "property": "band gap", "method": {"name": "HSE06, without phonons or spin–orbit coupling", "program": "dft", "known_error": "In our tests on 44 magnetic insulators of 3d metals, HSE06 missed the measured gap, mostly an edge of absorption, by 0.7 eV on average, and was usually too wide."}, "notes": ["The least direct gap is taken within one spin.", "HSE06 can hold up moments and open a false gap in a compound that is really a metal, as many with one d electron or a mixed valence are.", "Coordinates of k are in the reciprocal axes of the conventional cell.", "The remaining notes are on the crystal's structure and ground state.", "r²SCAN+U can choose the wrong magnetic order, or give one to a crystal that really has none."], "caution": "The crystal's structure or ground state is in some doubt; see the notes after the results.", "structure": {"cell": {"a": 4.482, "b": 5.474, "c": 14.865, "alpha": 89.98, "beta": 91.76, "gamma": 90.68}, "sites": [["Mn", "1a", 0, 0, 0], ["Mn", "1a", 0.001, 0.2662, 0.8347], ["Mn", "1a", 0.002, 0.9967, 0.3315], ["Mn", "1a", 0.5248, 0.4648, 0.3398], ["Mn", "1a", 0.5248, 0.7945, 0.8461], ["Mn", "1a", 0.5252, 0.7986, 0.1762], ["Mn", "1a", 0.5294, 0.4653, 0.0115], ["Mn", "1a", 0.5383, 0.4647, 0.6788], ["Mn", "1a", 0.5528, 0.7874, 0.5065], ["Mn", "1a", 0.9896, 0.9959, 0.6724], ["Mn", "1a", 0.9977, 0.2734, 0.4964], ["Mn", "1a", 0.9978, 0.2639, 0.1658], ["O", "1a", 0.2261, 0.2529, 0.7278], ["O", "1a", 0.229, 0.0124, 0.8939], ["O", "1a", 0.2302, 0.0144, 0.2255], ["O", "1a", 0.2301, 0.2519, 0.0602], ["O", "1a", 0.2356, 0.2464, 0.393], ["O", "1a", 0.7344, 0.5187, 0.4502], ["O", "1a", 0.7348, 0.7448, 0.2856], ["O", "1a", 0.7354, 0.5204, 0.1218], ["O", "1a", 0.7375, 0.5213, 0.7915], ["O", "1a", 0.7363, 0.7428, 0.9559], ["O", "1a", 0.7517, 0.7332, 0.6246], ["O", "1a", 0.7743, 0.0342, 0.7735], ["O", "1a", 0.7785, 0.0337, 0.104], ["O", "1a", 0.7817, 0.2191, 0.6047], ["O", "1a", 0.7826, 0.2291, 0.2711], ["O", "1a", 0.7807, 0.2289, 0.9388], ["O", "1a", 0.7873, 0.0262, 0.4376], ["F", "1a", 0.2446, -0.0059, 0.5659], ["F", "1a", 0.2546, 0.7599, 0.3946], ["F", "1a", 0.2569, 0.5011, 0.2293], ["F", "1a", 0.2603, 0.4991, 0.8992], ["F", "1a", 0.2598, 0.7652, 0.0639], ["F", "1a", 0.264, 0.7647, 0.7334], ["F", "1a", 0.2743, 0.4965, 0.5629]], "relaxed_in": "r²SCAN+U (U = 1.7 eV on Mn)", "starting_structure": "a calculated one from the Materials Project"}, "values": {"band_gap_eV": 0.72, "gap_type": "indirect", "valence_top_at": "zone-boundary point k = (0.5, 0, 0)", "conduction_bottom_at": "zone-boundary point k = (0, 0, 0.5)", "least_direct_gap_eV": 1.1, "least_direct_gap_at": "zone-boundary point k = (0, 0, 0.5)", "sizes_of_the_largest_moments_within_atomic_spheres_μB": {"Mn": 3.55, "O": 0.13}}, "ground_state": {"method": "r²SCAN+U", "program": "dft", "energy_above_hull_meV_per_atom": 62, "band_gap_eV": 0.0, "magnetic_order": "ferromagnetic", "kind_of_order_is_decided_in_this_method": false}, "notes_on_the_results": {"notes": ["Both edges belong to the majority spin.", "The structure was relaxed as a metal's, since r²SCAN+U leaves it no gap.", "The remaining notes are on the crystal's structure and ground state.", "The crystal comes out as a metal with its U, which suits insulators: a U favours moments, and an order of charges or orbitals that would open a gap can be missed."]}, "run_times": {"this_property": ["HSE06 single point with band energies, 3 runs (36 atoms, 50 k-points, spin-polarised): from 2.0 min (bands at 7 k-points) to 6.7 min (bands at 12 k-points) on 32 vCPUs, summing to 15 min.", "PBEsol+U single point, 6 runs (36 atoms, 8 k-points, spin-polarised): 33 to 41 s each on 4 vCPUs (Intel Xeon), summing to 3.8 min.", "PBEsol+U search for the lowest filling of the orbitals (36 atoms, 8 k-points, spin-polarised, light settings): 1.7 min on 4 vCPUs (Intel Xeon).", "Together these used 8.3 vCPU-hours."]}}